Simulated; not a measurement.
{"formula": "Ge4SeS3", "space_group": "P-1", "property": "a dopant's or impurity's charge states, levels and formation energy", "of": {"defect": "interstitial Ta"}, "series": ["Guests between the atoms in Ge4SeS3 (P-1)", "Ta between the atoms in different crystals"], "results": {"r²SCAN+rVV10": {"method": {"name": "r²SCAN+rVV10 supercell at one k-point, searched from several starting structures in PBEsol, corrected for its size, and set against HSE06's band edges, with the energies of the states that are stable or nearly so from a larger supercell of 144 atoms at four k-points", "program": "VASP 6.6.1 for the supercells and the alignment of the band edges, and our DFT code for the host's permittivities, gap in HSE06 and competing phases, with our own scripts for the search, the relaxations and the size correction", "known_error": "As it's run here, against 10 measured levels of interstitials (all in Si or Ge), this method was 0.08 eV off on average, or 7% of the gap (18% at worst), where guessing mid-gap is 27% off. Any that it didn't find in the gap (2) count as at its edge. That passed our mark. As it's run here, against 33 measured levels of 4d and 5d metals on a site (21 in Si or Ge), this method was 0.18 eV off on average, or 14% of the gap (35% at worst), and mostly too high, where guessing mid-gap is 26% off. Any that it didn't find in the gap (5) count as at its edge. That passed our mark. The tests of the method as it's run here weren't blind: the calculation, and our rules for which values count, were refined after results on those cases had been seen, though nothing was fitted to them. Formation energies were checked only for 8 interstitial 3d metals in Si, and were 0.43 eV (16%) from measured ones on average, and mostly too low.", "formation_energies": "They are VASP's, all raised by 0.03 eV, which is our DFT code's difference from it on single points at a charge of +1, each with its own elements. That is because VASP's PAW files here are lighter."}, "values": {"host_band_gap_in_HSE06_eV": 1.62, "stable_charges": null, "transition_levels": [{"charges": "+5/+4", "above_valence_band_eV": 0.06, "below_conduction_band_eV": 1.55}, {"charges": "+4/+3", "above_valence_band_eV": 0.31, "below_conduction_band_eV": 1.31}, {"charges": "+3/+2", "below_conduction_band_eV": 0.86}, {"charges": "+2/+1", "above_valence_band_eV": 0.78, "below_conduction_band_eV": 0.84}, {"charges": "+1/0", "above_valence_band_eV": 0.92, "below_conduction_band_eV": 0.7}, {"charges": "0/-1", "above_valence_band_eV": 0.93, "below_conduction_band_eV": 0.69}, {"charges": "-1/-2", "above_valence_band_eV": null, "below_conduction_band_eV": null}], "formation_energy_with_fermi_level_at_valence_band_top_eV": {"+5": 1.99, "+4": 2.05, "+3": 2.36, "+2": 3.12, "+1": 3.9, "0": 4.82, "-1": 5.75, "-2": null}, "formation_energy_with_fermi_level_in_mid_gap_eV": null, "growth_for_these_energies": {"favours_the_defect": "most", "chemical_potentials_from_elements_at_0_K_eV": {"Ta": -2.44}, "in_equilibrium_with": ["the phases into which the crystal would decompose, in its place", "elemental Ge", "solid GeS₂ from the Materials Project", "solid GeTa₃S₆ (structure by analogy)"]}, "unpaired_electrons": {"+5": 0, "+4": 1, "+3": 2, "+2": null, "+1": 0, "0": null, "-1": 2, "-2": 1}, "capture_of_a_carrier": {"check_of_the_relaxation_energy": {"method": "r²SCAN+rVV10 in VASP, on its own structures, corrected for each cell's size", "in_the_first_supercell_at_one_k_point_eV": 0.08, "in_144_atoms_with_four_k_points_eV": 0.32}, "doubt": "In r²SCAN+rVV10 a larger supercell with four k-points makes the relaxation energy 300% higher. Neither cell's value is known to be right. This capture's own is the first cell's, so it and the distance, Huang–Rhys factor, barrier and emission that go with it can't be trusted. The zero-phonon line doesn't depend on it.", "charge_before": 2, "captures": "electron", "zero_phonon_line_eV": 0.84, "relaxation_energy_eV": 0.08, "mean_phonon_energy_meV": null, "huang_rhys_factor": null, "classical_barrier_to_nonradiative_capture_eV": null, "emission_peak_if_radiative_eV": null, "emission_width_at_300_K_eV": null}}, "bader_charges": {"method": "Bader's partition of r²SCAN+rVV10's density in our DFT code, on VASP's structures and spins, in units of e. They are usually much smaller than formal charges.", "by_the_cell's_charge": {"+5": {"guest": 1.89, "nearest_neighbours": [{"element": "Ge", "count": 3, "mean_charge": 0.74, "in_the_perfect_crystal": 0.84}, {"element": "Se", "count": 1, "mean_charge": -0.66, "in_the_perfect_crystal": -0.68}, {"element": "S", "count": 3, "mean_charge": -0.86, "in_the_perfect_crystal": -0.86}]}, "+4": {"guest": 1.74, "nearest_neighbours": [{"element": "Ge", "count": 3, "mean_charge": 0.72, "in_the_perfect_crystal": 0.84}, {"element": "Se", "count": 1, "mean_charge": -0.68, "in_the_perfect_crystal": -0.68}, {"element": "S", "count": 3, "mean_charge": -0.89, "in_the_perfect_crystal": -0.86}]}, "+3": {"guest": 1.55, "nearest_neighbours": [{"element": "Ge", "count": 3, "mean_charge": 0.69, "in_the_perfect_crystal": 0.84}, {"element": "Se", "count": 1, "mean_charge": -0.7, "in_the_perfect_crystal": -0.68}, {"element": "S", "count": 3, "mean_charge": -0.91, "in_the_perfect_crystal": -0.86}]}, "+2": {"guest": 1.48, "nearest_neighbours": [{"element": "Ge", "count": 3, "mean_charge": 0.64, "in_the_perfect_crystal": 0.84}, {"element": "Se", "count": 1, "mean_charge": -0.71, "in_the_perfect_crystal": -0.68}, {"element": "S", "count": 3, "mean_charge": -0.92, "in_the_perfect_crystal": -0.86}]}, "+1": {"guest": 1.61, "nearest_neighbours": [{"element": "Ge", "count": 2, "mean_charge": 0.33, "in_the_perfect_crystal": 0.8}, {"element": "S", "count": 3, "mean_charge": -0.88, "in_the_perfect_crystal": -0.86}]}, "0": {"guest": 1.59, "nearest_neighbours": [{"element": "Ge", "count": 3, "mean_charge": 0.5, "in_the_perfect_crystal": 0.84}, {"element": "Se", "count": 1, "mean_charge": -0.73, "in_the_perfect_crystal": -0.68}, {"element": "S", "count": 3, "mean_charge": -0.94, "in_the_perfect_crystal": -0.86}]}, "−1": {"guest": 1.43, "nearest_neighbours": [{"element": "Ge", "count": 3, "mean_charge": 0.47, "in_the_perfect_crystal": 0.84}, {"element": "Se", "count": 1, "in_the_perfect_crystal": -0.68}, {"element": "S", "count": 3, "mean_charge": -0.95, "in_the_perfect_crystal": -0.86}]}, "−2": {"guest": 1.37, "nearest_neighbours": [{"element": "Ge", "count": 3, "mean_charge": 0.4, "in_the_perfect_crystal": 0.84}, {"element": "Se", "count": 1, "mean_charge": -0.77, "in_the_perfect_crystal": -0.68}, {"element": "S", "count": 3, "mean_charge": -0.96, "in_the_perfect_crystal": -0.86}]}}}, "second_code": {"method": "Our DFT code repeated the stable states in r²SCAN+rVV10 as single points on VASP's structures and spins, with its own PAW files and its own energies of the elements. It then searched each for a lower electronic state, with the spin free and the atoms held. The structures, the band edges, any change in a larger supercell and any hydrogen-like estimate are taken from the first calculation, so those aren't checked.", "levels_above_valence_band": {"(+5/+4)": {"VASP_eV": 0.06, "dft_eV": 0.05, "difference_as_percent_of_the_gap": -0.7}, "(+4/+3)": {"VASP_eV": 0.31, "dft_eV": 0.3, "difference_as_percent_of_the_gap": -0.4}, "(+3/+2)": {"dft_eV": 0.77, "difference_as_percent_of_the_gap": 0.4}, "(+2/+1)": {"VASP_eV": 0.78, "dft_eV": 0.83, "difference_as_percent_of_the_gap": 2.9}, "(+1/0)": {"VASP_eV": 0.92, "dft_eV": 0.91, "difference_as_percent_of_the_gap": -0.6}, "(0/−1)": {"VASP_eV": 0.93, "dft_eV": 0.93, "difference_as_percent_of_the_gap": -0.3}}, "search_by_charge": {"+5": "It found no state more than 0.05 eV lower.", "+4": "It found no state more than 0.05 eV lower.", "+3": "It found no state more than 0.05 eV lower.", "+2": "It found no state more than 0.05 eV lower.", "+1": "It found no state more than 0.05 eV lower.", "0": "It found no state more than 0.05 eV lower.", "−1": "It found no state more than 0.05 eV lower.", "−2": "It found no state more than 0.05 eV lower."}}, "g0w0": {"method": "Our DFT code ran G₀W₀ from r²SCAN, without spin–orbit coupling, on the host's own cell, with a k-mesh of 3×3×2, and on the defect's closed shells, with the supercell's 64 sites and one k-point. A closed shell's quasiparticle gives the level with the atoms held, and our own code corrects that for the cell's size, taking its charge as a point. VASP's energy of the relaxation that follows is added where an electron leaves, and subtracted where one arrives. A level that takes several electrons at once is the mean of its steps. These levels weren't converged in the cell's size or checked against measurements, and a d or f level can depend strongly on the functional from which G₀W₀ starts.", "host's_gap_eV": 1.77, "levels": {"(+5/+4)": {"r²SCAN+rVV10's_level_as_percent_of_HSE06's_gap": 4, "G₀W₀'s_level_above_its_valence_band_eV": 0.14, "as_percent_of_its_gap": 8, "steps": [{"from_charge": 5, "to_charge": 4, "G₀W₀'s_level_with_the_atoms_held_eV": 0.18, "r²SCAN+rVV10's_relaxation_energy_eV": 0.19, "change_in_a_larger_supercell_eV": 0.15}]}, "(+2/+1)": {"r²SCAN+rVV10's_level_as_percent_of_HSE06's_gap": 48, "G₀W₀'s_level_above_its_valence_band_eV": 0.86, "as_percent_of_its_gap": 49, "steps": [{"from_charge": 1, "to_charge": 2, "G₀W₀'s_level_with_the_atoms_held_eV": 0.28, "r²SCAN+rVV10's_relaxation_energy_eV": 0.84, "change_in_a_larger_supercell_eV": -0.26}]}, "(+1/0)": {"r²SCAN+rVV10's_level_as_percent_of_HSE06's_gap": 57, "G₀W₀'s_level_above_its_valence_band_eV": 1.03, "as_percent_of_its_gap": 58, "steps": [{"from_charge": 1, "to_charge": 0, "G₀W₀'s_level_with_the_atoms_held_eV": 1.36, "r²SCAN+rVV10's_relaxation_energy_eV": 0.58, "change_in_a_larger_supercell_eV": 0.24}]}}}}, "HSE06": {"method": {"name": "HSE06 supercell at one k-point, with the atoms relaxed from where r²SCAN+rVV10 left them after a search in PBEsol, and corrected for its size, with r²SCAN+rVV10's changes of energy in a larger supercell of 144 atoms at four k-points", "program": "Our DFT code, after the semilocal runs in VASP 6.6.1, with our own scripts for the search, the relaxations and the size correction", "known_error": "As it's run here, against 9 measured levels of interstitials (all in Si or Ge), this method was 0.13 eV off on average, or 12% of the gap (28% at worst), where guessing mid-gap is 26% off. Any that it didn't find in the gap (2) count as at its edge. That missed our pass mark, since it lacked over a fifth of the levels. It gave no value for 1 more. As it's run here, against 33 measured levels of 4d and 5d metals on a site (21 in Si or Ge), this method was 0.12 eV off on average, or 10% of the gap (32% at worst), and mostly too high, where guessing mid-gap is 26% off. Any that it didn't find in the gap (6) count as at its edge. That passed our mark. The tests of the method as it's run here weren't blind: the calculation, and our rules for which values count, were refined after results on those cases had been seen, though nothing was fitted to them."}, "values": {"host_band_gap_eV": 1.64, "stable_charges": null, "transition_levels": [{"charges": "+5/+4", "above_valence_band_eV": 0.03, "below_conduction_band_eV": 1.61}, {"charges": "+4/+3", "above_valence_band_eV": 0.31, "below_conduction_band_eV": 1.32}, {"charges": "+3/0", "above_valence_band_eV": 0.88, "below_conduction_band_eV": 0.75}, {"charges": "0/-1", "above_valence_band_eV": 0.97, "below_conduction_band_eV": 0.67}, {"charges": "-1/-2", "above_valence_band_eV": null, "below_conduction_band_eV": null}]}}, "DD-RSH-CAM": {"method": {"name": "DD-RSH-CAM supercell at one k-point, with the atoms relaxed from where r²SCAN+rVV10 left them after a search in PBEsol, and corrected for its size, with r²SCAN+rVV10's changes of energy in a larger supercell of 144 atoms at four k-points", "program": "Our DFT code, after the semilocal runs in VASP 6.6.1, with our own scripts for the search, the relaxations and the size correction", "known_error": "As it's run here, against 9 measured levels of interstitials (all in Si or Ge), this method was 0.23 eV off on average, or 20% of the gap (54% at worst), and mostly too high, where guessing mid-gap is 26% off. Any that it didn't find in the gap (2) count as at its edge. That missed our pass mark, since it lacked over a fifth of the levels. It gave no value for 1 more. As it's run here, against 31 measured levels of 4d and 5d metals on a site (21 in Si or Ge), this method was 0.17 eV off on average, or 13% of the gap (32% at worst), and mostly too high, where guessing mid-gap is 25% off. Any that it didn't find in the gap (6) count as at its edge. That passed our mark. It gave no value for 2 more. The tests of the method as it's run here weren't blind: the calculation, and our rules for which values count, were refined after results on those cases had been seen, though nothing was fitted to them."}, "values": {"host_band_gap_eV": 1.57, "stable_charges": null, "transition_levels": [{"charges": "+5/+4", "above_valence_band_eV": 0.03, "below_conduction_band_eV": 1.55}, {"charges": "+4/+3", "above_valence_band_eV": 0.29, "below_conduction_band_eV": 1.29}, {"charges": "+3/+2", "above_valence_band_eV": 0.86, "below_conduction_band_eV": 0.71}, {"charges": "+2/0", "above_valence_band_eV": 0.91, "below_conduction_band_eV": 0.66}, {"charges": "0/-1", "above_valence_band_eV": 0.94, "below_conduction_band_eV": 0.63}, {"charges": "-1/-2", "above_valence_band_eV": null, "below_conduction_band_eV": null}], "capture_of_a_carrier": {"check_of_the_relaxation_energy": {"method": "r²SCAN+rVV10 in VASP, on its own structures, corrected for each cell's size", "in_the_first_supercell_at_one_k_point_eV": 0.25, "in_144_atoms_with_four_k_points_eV": 0.27}, "charge_before": 2, "captures": "hole", "zero_phonon_line_eV": 0.86, "relaxation_energy_eV": 0.26, "mean_phonon_energy_meV": 26, "huang_rhys_factor": 10.2, "classical_barrier_to_nonradiative_capture_eV": 0.34, "emission_peak_if_radiative_eV": 0.6, "emission_width_at_300_K_eV": 0.28}}}}, "explaining_quantities": {"about": "These are for the first supercell, and the charges that came out stable, except those whose energy is only an estimate. Each functional relaxes from the last one's structure, and stops once it's predicted to gain under 8 meV more (16 in r²SCAN, after its first step), so distances may be a few hundredths of an Å off its own minimum, or still the last one's. One k-point can split bonds that should be equal, by as much as 6% for a soft centre in a narrow gap, and so a splitting of that size doesn't show a real distortion. A guest's move off its site may be false too. Orbitals are Kohn–Sham ones at the supercell's one k-point, which misses the band edges, and count from that functional's own valence-band top with no correction for the cell's charge, so they aren't transition levels. The nearest atoms needn't all be bonded.", "host_band_edges_on_r²SCAN+rVV10's_structure_with_the_mean_potentials_aligned": {"r²SCAN+rVV10": {"valence_band_top_eV": 0.0, "conduction_band_bottom_eV": 1.24}, "HSE06": {"valence_band_top_eV": -0.19, "conduction_band_bottom_eV": 1.43}}, "host_static_permittivity_in_r²SCAN_principal_values": [16.8, 17.2, 20.9], "r²SCAN+rVV10": {"moments_and_shares": "within VASP's atomic spheres", "by_charge": {"+5": {"is_settled": false, "nearest_atoms_Å": {"S": [2.36, 2.41, 2.49], "Se": [2.67], "Ge": [2.74, 2.78, 2.85]}, "largest_move_of_a_host_atom_Å": 1.12, "the_cell's_moment_μB": 0, "highest_filled_orbital": {"eV": -0.28, "percent_on_the_guest": 2}, "lowest_empty_orbital": {"eV": 0.62, "percent_on_the_guest": 54}}, "+4": {"is_settled": false, "nearest_atoms_Å": {"S": [2.37, 2.5, 2.51], "Ge": [2.68, 2.74, 2.81], "Se": [2.71]}, "largest_move_of_a_host_atom_Å": 1.08, "the_cell's_moment_μB": 1, "moment_on_the_guest_μB": 0.51, "highest_filled_orbital": {"eV": 0.29, "percent_on_the_guest": 53}, "lowest_empty_orbital": {"eV": 0.87, "percent_on_the_guest": 51}}, "+3": {"is_settled": false, "nearest_atoms_Å": {"S": [2.46, 2.51, 2.63], "Ge": [2.64, 2.65, 2.68], "Se": [2.73]}, "largest_move_of_a_host_atom_Å": 1.1, "the_cell's_moment_μB": 2, "moment_on_the_guest_μB": 0.92, "highest_filled_orbital": {"eV": 0.42, "percent_on_the_guest": 48}, "lowest_empty_orbital": {"eV": 1.07, "percent_on_the_guest": 24}}, "+2": {"is_settled": false, "nearest_atoms_Å": {"S": [2.44, 2.58, 2.62], "Ge": [2.56, 2.61, 2.66], "Se": [2.73]}, "largest_move_of_a_host_atom_Å": 1.02, "the_cell's_moment_μB": 1, "moment_on_the_guest_μB": 0.58, "highest_filled_orbital": {"eV": 0.75, "percent_on_the_guest": 30}, "lowest_empty_orbital": {"eV": 1.1, "percent_on_the_guest": 20}}, "+1": {"is_settled": false, "nearest_atoms_Å": {"S": [2.24, 2.42, 2.43], "Ge": [2.72, 2.74]}, "largest_move_of_a_host_atom_Å": 1.09, "the_cell's_moment_μB": 0, "highest_filled_orbital": {"eV": 0.26, "percent_on_the_guest": 19}, "lowest_empty_orbital": {"eV": 1.1, "percent_on_the_guest": 30}}, "0": {"is_settled": false, "nearest_atoms_Å": {"S": [2.46, 2.47, 2.61], "Ge": [2.63, 2.65, 2.76], "Se": [2.75]}, "largest_move_of_a_host_atom_Å": 1.25, "the_cell's_moment_μB": 1, "moment_on_the_guest_μB": 0.46, "highest_filled_orbital": {"eV": 0.49, "percent_on_the_guest": 36}, "lowest_empty_orbital": {"eV": 0.84, "percent_on_the_guest": 54}}, "-1": {"is_settled": false, "nearest_atoms_Å": {"S": [2.5, 2.53, 2.69], "Ge": [2.6, 2.6, 2.68], "Se": [2.78]}, "largest_move_of_a_host_atom_Å": 1.25, "the_cell's_moment_μB": 2, "moment_on_the_guest_μB": 0.89, "highest_filled_orbital": {"eV": 0.55, "percent_on_the_guest": 33}, "lowest_empty_orbital": {"eV": 1.12, "percent_on_the_guest": 21}}, "-2": {"is_settled": false, "nearest_atoms_Å": {"S": [2.5, 2.53, 2.7], "Ge": [2.55, 2.57, 2.61], "Se": [2.78]}, "largest_move_of_a_host_atom_Å": 1.25, "the_cell's_moment_μB": 1, "moment_on_the_guest_μB": 0.55, "highest_filled_orbital": {"eV": 0.84, "percent_on_the_guest": 30}, "lowest_empty_orbital": {"eV": 1.27, "percent_on_the_guest": 26}}}}, "HSE06": {"moments_and_shares": "Hirshfeld's and Voronoi's, in our DFT code", "by_charge": {"+5": {"is_settled": false, "nearest_atoms_Å": {"S": [2.36, 2.41, 2.48], "Se": [2.65], "Ge": [2.75, 2.78, 2.84]}, "largest_move_of_a_host_atom_Å": 1.13, "the_cell's_moment_μB": 0, "highest_filled_orbital": {"eV": -0.28, "percent_on_the_guest": 1}, "lowest_empty_orbital": {"eV": 1.04, "percent_on_the_guest": 37}}, "+4": {"is_settled": false, "nearest_atoms_Å": {"S": [2.38, 2.49, 2.5], "Se": [2.68], "Ge": [2.69, 2.74, 2.8]}, "largest_move_of_a_host_atom_Å": 1.09, "the_cell's_moment_μB": 1, "moment_on_the_guest_μB": 0.62, "highest_filled_orbital": {"eV": 0.24, "percent_on_the_guest": 38}, "lowest_empty_orbital": {"eV": 1.31, "percent_on_the_guest": 35}}, "+3": {"is_settled": false, "nearest_atoms_Å": {"S": [2.47, 2.5, 2.6], "Ge": [2.65, 2.66, 2.68], "Se": [2.71]}, "largest_move_of_a_host_atom_Å": 1.11, "the_cell's_moment_μB": 2, "moment_on_the_guest_μB": 1.14, "highest_filled_orbital": {"eV": 0.44, "percent_on_the_guest": 34}, "lowest_empty_orbital": {"eV": 1.54, "percent_on_the_guest": 12}}, "0": {"is_settled": false, "nearest_atoms_Å": {"S": [2.46, 2.46, 2.59], "Ge": [2.65, 2.66, 2.76], "Se": [2.72]}, "largest_move_of_a_host_atom_Å": 1.25, "the_cell's_moment_μB": 1, "moment_on_the_guest_μB": 0.59, "highest_filled_orbital": {"eV": 0.48, "percent_on_the_guest": 22}, "lowest_empty_orbital": {"eV": 1.3, "percent_on_the_guest": 38}}, "-1": {"is_settled": false, "nearest_atoms_Å": {"S": [2.49, 2.53, 2.65], "Ge": [2.61, 2.61, 2.68], "Se": [2.75]}, "largest_move_of_a_host_atom_Å": 1.26, "the_cell's_moment_μB": 2, "moment_on_the_guest_μB": 1.12, "highest_filled_orbital": {"eV": 0.58, "percent_on_the_guest": 25}, "lowest_empty_orbital": {"eV": 1.55, "percent_on_the_guest": 10}}, "-2": {"is_settled": false, "nearest_atoms_Å": {"S": [2.51, 2.52, 2.67], "Ge": [2.55, 2.57, 2.6], "Se": [2.75]}, "largest_move_of_a_host_atom_Å": 1.25, "the_cell's_moment_μB": 1, "moment_on_the_guest_μB": 0.67, "highest_filled_orbital": {"eV": 0.97, "percent_on_the_guest": 22}, "lowest_empty_orbital": {"eV": 1.71, "percent_on_the_guest": 9}}}}, "DD-RSH-CAM": {"moments_and_shares": "Hirshfeld's and Voronoi's, in our DFT code", "by_charge": {"+5": {"is_settled": false, "nearest_atoms_Å": {"S": [2.36, 2.41, 2.48], "Se": [2.65], "Ge": [2.75, 2.78, 2.85]}, "largest_move_of_a_host_atom_Å": 1.12, "the_cell's_moment_μB": 0, "highest_filled_orbital": {"eV": -0.27, "percent_on_the_guest": 1}, "lowest_empty_orbital": {"eV": 1.03, "percent_on_the_guest": 36}}, "+4": {"is_settled": false, "nearest_atoms_Å": {"S": [2.38, 2.5, 2.5], "Se": [2.68], "Ge": [2.7, 2.75, 2.81]}, "largest_move_of_a_host_atom_Å": 1.08, "the_cell's_moment_μB": 1, "moment_on_the_guest_μB": 0.62, "highest_filled_orbital": {"eV": 0.2, "percent_on_the_guest": 38}, "lowest_empty_orbital": {"eV": 1.29, "percent_on_the_guest": 35}}, "+3": {"is_settled": false, "nearest_atoms_Å": {"S": [2.47, 2.5, 2.6], "Ge": [2.66, 2.67, 2.7], "Se": [2.71]}, "largest_move_of_a_host_atom_Å": 1.1, "the_cell's_moment_μB": 2, "moment_on_the_guest_μB": 1.13, "highest_filled_orbital": {"eV": 0.4, "percent_on_the_guest": 33}, "lowest_empty_orbital": {"eV": 1.51, "percent_on_the_guest": 12}}, "+2": {"is_settled": false, "nearest_atoms_Å": {"S": [2.44, 2.56, 2.6], "Ge": [2.55, 2.63, 2.66], "Se": [2.71]}, "largest_move_of_a_host_atom_Å": 1.02, "the_cell's_moment_μB": 1, "moment_on_the_guest_μB": 0.7, "highest_filled_orbital": {"eV": 0.84, "percent_on_the_guest": 21}, "lowest_empty_orbital": {"eV": 1.55, "percent_on_the_guest": 11}}, "0": {"is_settled": false, "nearest_atoms_Å": {"S": [2.46, 2.47, 2.59], "Ge": [2.65, 2.67, 2.76], "Se": [2.72]}, "largest_move_of_a_host_atom_Å": 1.25, "the_cell's_moment_μB": 1, "moment_on_the_guest_μB": 0.58, "highest_filled_orbital": {"eV": 0.46, "percent_on_the_guest": 19}, "lowest_empty_orbital": {"eV": 1.28, "percent_on_the_guest": 36}}, "-1": {"is_settled": false, "nearest_atoms_Å": {"S": [2.5, 2.52, 2.65], "Ge": [2.61, 2.63, 2.7], "Se": [2.75]}, "largest_move_of_a_host_atom_Å": 1.25, "the_cell's_moment_μB": 2, "moment_on_the_guest_μB": 1.11, "highest_filled_orbital": {"eV": 0.56, "percent_on_the_guest": 22}, "lowest_empty_orbital": {"eV": 1.51, "percent_on_the_guest": 10}}, "-2": {"is_settled": false, "nearest_atoms_Å": {"S": [2.5, 2.52, 2.67], "Ge": [2.56, 2.58, 2.63], "Se": [2.75]}, "largest_move_of_a_host_atom_Å": 1.25, "the_cell's_moment_μB": 1, "moment_on_the_guest_μB": 0.69, "highest_filled_orbital": {"eV": 0.91, "percent_on_the_guest": 19}, "lowest_empty_orbital": {"eV": 1.67, "percent_on_the_guest": 10}}}}}, "structure": {"host": {"relaxed_in": "r²SCAN+rVV10", "relaxed_by": "our DFT code", "cell": {"a": 5.773, "b": 5.773, "c": 11.269, "alpha": 101.96, "beta": 101.63, "gamma": 101.46}, "sites": [["Ge", "2i", 0.1141, 0.2519, 0.1172], ["Ge", "2i", 0.2436, 0.6238, 0.6297], ["Ge", "2i", 0.2426, 0.8629, 0.371], ["Ge", "2i", 0.3783, 0.2491, 0.8775], ["Se", "2i", 0.299, 0.2985, 0.3499], ["S", "2i", 0.1939, 0.2135, 0.657], ["S", "2i", 0.2077, 0.6946, 0.1495], ["S", "2i", 0.2966, 0.8087, 0.8512]], "starting_structure": "an ordered model of a disordered alloy, made by putting other elements into a structure from the Materials Project or the Crystallography Open Database and relaxing it with the learned potential PET-OMat"}, "defect_in_r²SCAN+rVV10": {"supercell_vectors_Å": [[2.353, -11.303, 0.0], [-11.546, -0.059, -0.001], [-3.515, 2.827, -10.665]], "the_16_nearest_atoms_from_the_guest_by_charge_Å": {"+5, not settled": [["S", 1.76, -1.58, 0.06], ["S", -1.94, 1.42, -0.05], ["S", 1.0, 1.21, 1.94], ["Se", -1.18, -1.27, 2.03], ["Ge", 0.8, 2.33, -1.21], ["Ge", -2.12, -1.34, -1.2], ["Ge", 0.59, -0.51, -2.74], ["Ge", 0.92, -0.77, 3.31], ["Ge", -2.4, 1.8, 2.44], ["S", 3.94, 1.41, 0.01], ["S", -0.68, 2.94, -2.96], ["S", 2.84, 0.01, -3.13], ["Ge", 4.12, -0.99, -0.33], ["S", 0.55, -2.82, -3.15], ["S", -3.05, -0.01, -2.98], ["S", -0.6, -4.25, 0.01]], "+4, not settled": [["S", 1.77, -1.57, 0.11], ["S", -2.05, 1.43, -0.02], ["S", 0.93, 1.24, 1.97], ["Ge", 0.76, 2.3, -1.14], ["Se", -1.2, -1.28, 2.06], ["Ge", -2.15, -1.26, -1.13], ["Ge", 0.6, -0.49, -2.7], ["Ge", 0.89, -0.75, 3.32], ["Ge", -2.44, 1.76, 2.4], ["S", 3.88, 1.4, 0.05], ["S", -0.7, 2.95, -2.9], ["S", 2.85, 0.03, -3.11], ["S", 0.52, -2.81, -3.11], ["Ge", 4.1, -1.01, -0.33], ["S", -3.06, 0.02, -2.94], ["S", -0.63, -4.23, 0.06]], "+3, not settled": [["S", 1.85, -1.56, 0.46], ["S", -1.98, 1.54, 0.13], ["S", 0.99, 1.29, 2.06], ["Ge", 0.73, 2.3, -1.06], ["Ge", -2.12, -1.19, -1.06], ["Ge", 0.65, -0.52, -2.55], ["Se", -1.18, -1.25, 2.13], ["Ge", 0.98, -0.75, 3.29], ["Ge", -2.37, 1.83, 2.52], ["S", -0.7, 2.99, -2.8], ["S", 0.57, -2.83, -3.0], ["S", 2.89, 0.02, -3.0], ["S", -3.07, 0.07, -2.82], ["S", 3.94, 1.4, 0.18], ["S", -0.56, -4.2, 0.17], ["Ge", 4.12, -1.03, -0.11]], "+2, not settled": [["S", 1.85, -1.54, 0.43], ["Ge", 0.68, 2.24, -1.03], ["S", -2.05, 1.56, 0.15], ["Ge", -2.12, -1.12, -1.03], ["S", 0.97, 1.3, 2.05], ["Ge", 0.68, -0.48, -2.53], ["Se", -1.17, -1.24, 2.13], ["Ge", 0.99, -0.75, 3.3], ["Ge", -2.41, 1.82, 2.51], ["S", -0.69, 2.99, -2.78], ["S", 0.59, -2.8, -3.0], ["S", 3.91, 1.4, 0.17], ["S", -3.06, 0.1, -2.82], ["S", 2.93, 0.04, -3.01], ["S", -0.57, -4.19, 0.16], ["Ge", 4.11, -1.02, -0.15]], "+1, not settled": [["S", -1.67, 1.25, 0.83], ["S", 1.72, 0.82, -1.5], ["S", -0.57, -1.91, -1.4], ["Ge", -0.89, -1.6, 2.01], ["Ge", 1.23, 1.22, 2.12], ["Ge", -1.85, 1.35, -1.77], ["Se", 2.18, -1.85, 0.58], ["Ge", 1.77, -1.58, -2.11], ["Se", 1.16, 3.61, 0.92], ["Se", -3.36, -2.06, 0.92], ["Ge", 1.11, -1.08, 3.87], ["Ge", 0.64, 4.01, -1.6], ["S", -1.81, 3.75, -1.41], ["S", -4.14, 0.75, -1.38], ["Ge", -3.88, -1.7, -1.58], ["Ge", 0.58, 1.81, -4.11]], "0, not settled": [["S", 1.85, -1.6, 0.23], ["S", -1.93, 1.51, 0.31], ["S", 1.17, 1.11, 2.05], ["Ge", 0.89, 2.18, -1.19], ["Ge", -1.93, -1.44, -1.12], ["Se", -1.02, -1.44, 2.12], ["Ge", 0.77, -0.62, -2.57], ["Ge", 1.34, -1.12, 2.84], ["Ge", -2.19, 1.59, 2.66], ["S", -2.91, -0.14, -2.9], ["S", -0.53, 2.85, -2.97], ["S", 0.68, -2.93, -2.88], ["S", 3.01, -0.09, -2.91], ["S", 0.73, 4.17, 0.08], ["S", -3.91, -1.75, 0.13], ["S", 4.16, 1.24, 0.14]], "-1, not settled": [["S", -1.93, 1.53, 0.42], ["S", 1.91, -1.62, 0.35], ["Ge", 0.86, 2.16, -1.17], ["Ge", -1.92, -1.34, -1.13], ["Ge", 0.76, -0.62, -2.49], ["S", 1.22, 1.1, 2.13], ["Se", -0.98, -1.43, 2.17], ["Ge", 1.4, -1.15, 2.9], ["Ge", -2.14, 1.62, 2.74], ["S", -2.96, -0.09, -2.89], ["S", 0.7, -2.93, -2.85], ["S", 3.01, -0.07, -2.87], ["S", -0.55, 2.9, -2.95], ["S", 0.74, 4.16, 0.11], ["S", -3.89, -1.74, 0.16], ["S", 4.18, 1.24, 0.21]], "-2, not settled": [["S", 1.89, -1.6, 0.33], ["S", -1.96, 1.54, 0.45], ["Ge", -1.86, -1.32, -1.13], ["Ge", 0.87, 2.12, -1.16], ["Ge", 0.77, -0.62, -2.42], ["S", 1.24, 1.11, 2.13], ["Se", -0.99, -1.4, 2.19], ["Ge", 1.41, -1.14, 2.88], ["Ge", -2.14, 1.61, 2.78], ["S", -2.91, -0.1, -2.89], ["S", -0.51, 2.88, -2.96], ["S", 0.78, -2.95, -2.84], ["S", 3.06, -0.09, -2.86], ["S", 0.77, 4.17, 0.15], ["S", -3.92, -1.69, 0.23], ["S", 4.2, 1.23, 0.22]]}}}, "notes": {"on all the methods": ["Charges from +5 to −2 were calculated, in a supercell of 64 atoms whose images lie 11.5 Å apart. There, at one mean-value k-point, away from Γ, VASP relaxed 347 defect structures with PBEsol, and then, with r²SCAN+rVV10, the best at each charge that the defect held. A relaxation stops, often at its first step in the second functional, once it is predicted to gain under 4 meV more in the first or 8 meV in the second (16 after its first step), and that gain is counted. One that runs out of steps may have up to 50 meV left. The size correction (after Kumagai and Oba) uses a static permittivity of 17 to 21 by axis. Of the structures in PBEsol, 192 began from random places, at charges of +5, +4, +3, +2, +1, 0, −1 and −2, and five of these came to no usable end. An earlier best structure at each such charge was also relaxed further in PBEsol, towards a tolerance of 0.2 meV. Where PBEsol left other forms near the best there, the lowest few were relaxed in r²SCAN+rVV10 too. Last, two in PBEsol began from the best structure of a nearby charge. That stage, with its finds carried to nearby charges, lowered the first supercell's own state by 0.12 eV at +1, 0.30 eV at 0, 0.54 eV at −1 and 0.31 eV at −2. Since the first supercell's size can decide between close structures, nine more of them, at charges of +5, +4, +3, +1 and 0, were relaxed in r²SCAN+rVV10 in a larger one too. So were three that came of relaxing a winner's structure at a nearby charge in the first supercell, at charges of +2, 0 and −1. For the charge +1 such a structure lies 0.26 eV (16% of HSE06's gap) below the earlier choice there, and 0.15 eV above it in the first supercell. It takes that one's place in both cells. A structure that was replaced didn't go on to the hybrids, in which it could be the lower.", "Only its likeliest places and some random ones were calculated, so a lower one may have been missed.", "A guest that takes a host atom's site, and leaves that atom between the others, can count as this defect too, but the search often misses such forms. The values aren't compared with those of the two as separate defects, which may cost less.", "Only the nearest neighbours are listed, so longer bonds may be left out.", "Every value leaves out spin–orbit coupling, which in r²SCAN+rVV10 hardly changes the host's gap. It is strong in the 5d shell of Ta, so any level or spin that involves that shell is less sure.", "The host was relaxed with its symmetry kept. On a coarser k-mesh that both codes took, VASP's gap with the supercell's PAW files differs from our DFT code's in HSE06 by +0.005 eV (+0.3%), and in DD-RSH-CAM by +0.045 eV (+2.9%). The conduction-band bottom is set by our DFT code's gap, so depths below it from VASP's cells would change by as much against VASP's own.", "DD-RSH-CAM's share of exact exchange comes from the electronic permittivity in r²SCAN, and wasn't made self-consistent. Fitted to the screening in the random-phase approximation on r²SCAN's bands, its inverse range is 1.26 Å⁻¹.", "The search can still miss a lower structure. In 91 settled defects of a random sample, twelve further random starting structures at each charge that they held lowered the least energy at some Fermi level by over 0.1 eV in 11, in r²SCAN's first supercell. The median of those falls was 0.4 eV (17% of the gap), and the largest 1.9 eV. Counting unstable charges too, 27 of 424 states fell by over 0.1 eV. This record's search had one more round than was tested there, and how often that still misses a structure wasn't measured.", "At a charge of +1, 0 and −2, the search's last stage replaced its earlier state, for a gain of under 0.5 eV. That earlier state could still be the lower in a larger supercell or a hybrid.", "To scale any error here, 0.1 eV is 6.2% of this crystal's gap in HSE06. The tests and other runs of ours that the methods' notes cite mostly used earlier builds of the programs."], "on r²SCAN+rVV10": ["Aligned by the mean electrostatic potential, HSE06's valence-band top lies 0.19 eV below r²SCAN+rVV10's, and its conduction-band bottom 0.19 eV above r²SCAN+rVV10's, whose gap is 1.24 eV with the supercell's settings. Unless it is said below, a deep level stays put while those edges move, so its depth changes by that edge's shift.", "With r²SCAN+rVV10, VASP also relaxed the states that are stable or nearly so in a larger supercell, of 144 atoms whose images lie 15.3 Å apart, and corrected them likewise. That changed their energies by +0.19 eV at +5, +0.33 eV at +4, +0.32 eV at +3, +0.30 eV at +2, +0.03 eV at +1, +0.28 eV at 0, +0.28 eV at −1 and +0.37 eV at −2. In that cell they and the perfect crystal were last relaxed with four k-points in place of one, which by itself changed their energies by up to 0.10 eV. The results include those changes, while the structures and the relaxation that follows a capture are the first cell's. Any other charge takes the change of the nearest one that was repeated, or of that one's earlier structure where the larger cell chose another. Counting from the valence-band top, and with the structures that the larger cell chose, the first cell alone gave (+4/+3) at 0.32 eV; (+3/+2) at 0.78 eV; (+2/0) at 0.86 eV; (0/−1) at 0.93 eV; (−1/−2) at 1.39 eV. Not all of that is settled. A still larger cell might move (+5/+4), (+2/+1), (+1/0) and the formation energy by up to as much again, either way.", "At a charge of +3, with two unpaired electrons and 73% of the atoms' spin on one Ta, it has 3 S at 2.46 to 2.63 Å, 3 Ge at 2.64 to 2.68 Å and 1 Se at 2.73 Å, and 3 Ge atoms have moved 0.8 to 1.1 Å off their sites. At a charge of +2, with one unpaired electron and 64% of the atoms' spin on one Ta, it has 3 S at 2.44 to 2.62 Å, 3 Ge at 2.56 to 2.66 Å and 1 Se at 2.73 Å, and 4 Ge atoms have moved 0.8 to 1.0 Å off their sites. At a charge of +4, with one unpaired electron and 70% of the atoms' spin on one Ta, it has 3 S at 2.37 to 2.51 Å, 3 Ge at 2.68 to 2.81 Å and 1 Se at 2.71 Å, and 3 Ge atoms have moved 1.0 to 1.1 Å off their sites. At a charge of +1, it has 3 S at 2.24 to 2.43 Å and 2 Ge at 2.73 Å, and 2 Ge atoms have moved 1.0 to 1.1 Å off their sites. At a charge of +5, it has 3 S at 2.36 to 2.49 Å, 1 Se at 2.67 Å and 3 Ge at 2.74 to 2.85 Å, and 3 Ge atoms have moved 1.0 to 1.1 Å off their sites.", "These energies put the crystal 27 meV per atom above its competing phases of other formulas, which is within the functional's error, so it is taken as level with them, which narrows the chemical potentials' range or fixes them. From its element at 0 K, whatever else that would form, it costs 2.44 eV less.", "At a charge of +2 the defect can capture an electron from the conduction-band bottom, which frees 0.84 eV. The atoms then rearrange, by 42.4 amu^½ Å in mass-weighted distance, and give 0.08 eV to phonons. An atom moves by 1.5 Å or more, even to the nearest copy of the final structure. Any error in HSE06's gap passes into these energies. One pair of parabolas doesn't describe so long a move, so the phonons' energy, the Huang–Rhys factor and the barrier can't be trusted. This isn't the light of a transition within Ta's own d or f shells, which wasn't calculated. In our tests of an earlier version of this method in GaN, emission peaks were 0.15 to 0.9 eV too low, or 4 to 26% of its gap. In r²SCAN+rVV10 a larger supercell with four k-points makes the relaxation energy 300% higher. Neither cell's value is known to be right. This capture's own is the first cell's, so it and the distance, Huang–Rhys factor, barrier and emission that go with it can't be trusted. The zero-phonon line doesn't depend on it.", "Where Ta has a partly filled d or f shell, its levels are less sure, since r²SCAN misplaces such a shell. The spin isn't settled, since in the first supercell, with three unpaired electrons the charge of +2 lies only about 0.07 eV higher than with one; and with three unpaired electrons the charge of 0 lies only about 0.05 eV higher than with one. At a charge of −2 the search's last stage found a form 0.5 eV lower in PBEsol. It isn't counted, since it moved atoms too far out for this cell, may have distorted the crystal as a whole, or didn't settle in r²SCAN+rVV10, so such a state isn't ruled out, and the energy and levels at that charge may be off by as much. That near the valence-band top, and at so high a charge, (+5/+4) may not lie in the gap at all, given the error of the correction for the cell's size. At a charge of +5 the correction for the cell's size is 2.3 eV. It takes the charge as a point, and hasn't been tested here at so high a charge, so what rests on that state is less sure than usual. The search stops at a charge of −2, though the defect may have room for more electrons. So a level may be missing, and the formation energy too high where the Fermi level is high. Runs beyond it were made, but some didn't settle or moved atoms too far out for this cell.", "At a charge of −2 a lower form was found that couldn't be counted, so its energy and levels aren't settled. That charge may be the lowest in mid-gap, so the energy there isn't settled.", "These numbers aren't settled, and are only for information. The charges that came out stable are +5, +4, +3, +2, +1, 0, −1 and −2. With the Fermi level at the valence-band top, the formation energy came out at 7.23 eV at a charge of −2. Counted from the valence-band top, the runs put the level (−1/−2) at 1.48 eV. In mid-gap the formation energy came out at 4.71 eV.", "The size correction reaches 2.3 eV in the first supercell, so the energy at a charge of +5 is less sure. The level (+5/+4) lies inside r²SCAN's own valence band, and would leave the gap if it moved with that edge to HSE06's. The charges +2, +1 and 0 are stable by 0.07 eV at most, which is within this method's error, so they may not all be stable. Its structure at a charge of 0, −1 and −2 isn't described here, and may differ by bonds that are broken or made.", "The chemical potentials rest on energies at 0 K in r²SCAN+rVV10, by our DFT code, of the elements, the host and any competing phases, each relaxed within its symmetry and searched for lower magnetic states in small cells. Those phases were picked from lists of known and predicted crystals by earlier calculations and learned potentials' estimates, so one may have been missed. Unmeasured cells that seem to be only the host with a little of the guest weren't counted.", "The potentials depend on a compound of which our lists have no measured structure. If it isn't really so stable, the defect would usually cost less."], "on HSE06": ["Our DFT code then relaxed the perfect cell and twelve of the defect's structures in HSE06, on the same lattice but without dispersion forces. The perfect cell's atoms moved by up to 0.02 Å, which gained 0.02 eV, and the defect's structures were given the same moves beforehand. The valence-band top and the gap of 1.64 eV are HSE06's by our DFT code for the crystal's own cell, whose atoms were relaxed likewise, but on a k-mesh and with its symmetry kept. That widened the gap by 0.02 eV.", "The study in r²SCAN has these doubts. At a charge of −2 a lower form was found that couldn't be counted, so its energy and levels aren't settled. That charge may be the lowest in mid-gap, so the energy there isn't settled. The hybrid started only from its structures, so a level beside a charge of −2 isn't settled here either.", "At each structure's end our DFT code searched for a lower electronic state, with the net spin free. The atoms were held in that search, so it can miss a state that is lower only once they have moved. For the states that count it found none more than 0.03 eV lower.", "With r²SCAN+rVV10, VASP also relaxed the states that are stable or nearly so in a larger supercell, of 144 atoms whose images lie 15.3 Å apart, and corrected them likewise. That changed their energies by +0.19 eV at +5, +0.33 eV at +4, +0.32 eV at +3, +0.30 eV at +2, +0.03 eV at +1, +0.28 eV at 0, +0.28 eV at −1 and +0.37 eV at −2. In that cell they and the perfect crystal were last relaxed with four k-points in place of one, which by itself changed their energies by up to 0.10 eV. HSE06 wasn't run in that cell, and its energies at those charges are given the same changes. A still larger cell might move a level by up to as much again, either way. Any other charge takes the change of the nearest one that was repeated, or of that one's earlier structure where the larger cell chose another.", "As the Fermi level rises through the gap, the defect's charge seems to go from +5 to +4, then +3, then 0, then −1, then −2. (+5/+4) lies 0.03 eV above the valence-band top and 1.61 eV below the conduction-band bottom. (+4/+3) lies 0.31 eV above the valence-band top and 1.32 eV below the conduction-band bottom. (+3/0) lies 0.88 eV above the valence-band top and 0.75 eV below the conduction-band bottom. It takes more than one electron at once, but there the charge +2 lies 0.02 eV higher and +1 lies 0.08 eV higher, so near that a negative U isn't shown. (0/−1) lies 0.97 eV above the valence-band top and 0.67 eV below the conduction-band bottom. (−1/−2) isn't settled, and came out 1.60 eV above the valence-band top and 0.03 eV below the conduction-band bottom.", "Counting from the valence-band top, the study from r²SCAN+rVV10's energies, in HSE06's gap of 1.62 eV on r²SCAN's structure, has (+5/+4) at 0.06 eV; (+4/+3) at 0.31 eV; (+3/+2) at 0.76 eV; (+2/+1) at 0.78 eV; (+1/0) at 0.92 eV; (0/−1) at 0.93 eV; (−1/−2) at 1.48 eV. Not all of that study's levels are settled.", "At a charge of +3, with two unpaired electrons and 57% of the atoms' spin on one Ta, it has 3 S at 2.47 to 2.60 Å, 3 Ge at 2.65 to 2.68 Å and 1 Se at 2.71 Å, and 2 Ge atoms have moved 1.0 to 1.1 Å away from it. At a charge of +4, with one unpaired electron and 61% of the atoms' spin on one Ta, it has 3 S at 2.38 to 2.50 Å, 1 Se at 2.68 Å and 3 Ge at 2.69 to 2.80 Å, and 3 Ge atoms have moved 1.0 to 1.1 Å off their sites. At a charge of +5, it has 3 S at 2.36 to 2.48 Å, 1 Se at 2.65 Å and 3 Ge at 2.75 to 2.84 Å, and 3 Ge atoms have moved 1.0 to 1.1 Å off their sites. At a charge of 0, with one unpaired electron and 58% of the atoms' spin on one Ta, it has 3 S at 2.46 to 2.59 Å, 3 Ge at 2.65 to 2.76 Å and 1 Se at 2.72 Å, and 2 Ge atoms have moved 1.1 to 1.2 Å away from it. At a charge of −1, with two unpaired electrons and 56% of the atoms' spin on one Ta, it has 3 S at 2.49 to 2.65 Å, 3 Ge at 2.61 to 2.68 Å and 1 Se at 2.75 Å, and 2 Ge atoms have moved 1.1 to 1.3 Å off their sites.", "At a charge of +1 it can rearrange, but the best such structure that was found misses being stable by 0.08 eV where it comes nearest: it has 3 S at 2.22 to 2.42 Å, and 2 Ge atoms have moved 1.0 to 1.1 Å off their sites.", "The defect's own relaxation in HSE06 gained 0.03 eV at +5, 0.03 eV at +4, 0.02 eV at +3, 0.02 eV at +2, 0.02 eV at +1, 0.03 eV at 0, 0.03 eV at −1 and 0.03 eV at −2.", "The following capture's numbers are only for information, and aren't settled, since one of its two states isn't counted as stable. At a charge of +1 the defect can capture an electron from the conduction-band bottom, which frees 0.83 eV. The atoms then rearrange, by 44.4 amu^½ Å in mass-weighted distance, and give 0.76 eV to phonons, so the emission peaks at 0.07 eV. Of that relaxation, 0.06 eV is the correction for the cell's size, mostly for the ions' polarisation beyond it. The motion and its forces are only those within the cell. An atom moves by 1.5 Å or more, even to the nearest copy of the final structure. Any error in HSE06's gap passes into these energies. So this capture's relaxation probably includes a step from one well to another, which one pair of parabolas doesn't describe, and no phonon energy, Huang–Rhys factor, barrier or width is given. This capture is at the level (+1/0), 0.80 eV above the valence-band top and 0.83 eV below the conduction-band bottom. That isn't among the levels above, since the state at a charge of +1 misses being stable by 0.08 eV where it comes nearest. In that state, it has 3 S at 2.22 to 2.42 Å, and 2 Ge atoms have moved 1.0 to 1.1 Å off their sites.", "Where Ta has a partly filled d or f shell, its levels are less sure, since its starting structures and spins come from semilocal functionals, and a hybrid too can misplace such a shell. At a charge of −2 the search's last stage found a form 0.5 eV lower in PBEsol. It isn't counted, since it moved atoms too far out for this cell, may have distorted the crystal as a whole, or didn't settle in r²SCAN+rVV10, so such a state isn't ruled out, and the energy and levels at that charge may be off by as much. That near the valence-band top, and at so high a charge, (+5/+4) may not lie in the gap at all, given the error of the correction for the cell's size. That near the conduction-band bottom, and at so high a charge, (−1/−2) may not lie in the gap at all, given the error of the correction for the cell's size. At a charge of +5 the correction for the cell's size is 1.8 eV. It takes the charge as a point, and hasn't been tested here at so high a charge, so what rests on that state is less sure than usual. The search stops at a charge of −2, though the defect may have room for more electrons. So a level may be missing where the Fermi level is high. Runs beyond it were made, but some didn't settle or moved atoms too far out for this cell."], "on DD-RSH-CAM": ["Our DFT code then relaxed the perfect cell and twelve of the defect's structures in DD-RSH-CAM, on the same lattice but without dispersion forces. The perfect cell's atoms moved by up to 0.01 Å, which gained 0.01 eV, and the defect's structures were given the same moves beforehand. The valence-band top and the gap of 1.57 eV are DD-RSH-CAM's by our DFT code for the crystal's own cell, whose atoms were relaxed likewise, but on a k-mesh and with its symmetry kept. That widened the gap by 0.01 eV. DD-RSH-CAM's share of exact exchange falls from 100% at short range to 9% at long range, which is the inverse of the crystal's electronic permittivity, and is half way between at 0.4 Å.", "The study in r²SCAN has these doubts. At a charge of −2 a lower form was found that couldn't be counted, so its energy and levels aren't settled. That charge may be the lowest in mid-gap, so the energy there isn't settled. The hybrid started only from its structures, so a level beside a charge of −2 isn't settled here either.", "At each structure's end our DFT code searched for a lower electronic state, with the net spin free. The atoms were held in that search, so it can miss a state that is lower only once they have moved. For the states that count it found none more than 0.03 eV lower.", "With r²SCAN+rVV10, VASP also relaxed the states that are stable or nearly so in a larger supercell, of 144 atoms whose images lie 15.3 Å apart, and corrected them likewise. That changed their energies by +0.19 eV at +5, +0.33 eV at +4, +0.32 eV at +3, +0.30 eV at +2, +0.03 eV at +1, +0.28 eV at 0, +0.28 eV at −1 and +0.37 eV at −2. In that cell they and the perfect crystal were last relaxed with four k-points in place of one, which by itself changed their energies by up to 0.10 eV. DD-RSH-CAM wasn't run in that cell, and its energies at those charges are given the same changes. A still larger cell might move a level by up to as much again, either way. Any other charge takes the change of the nearest one that was repeated, or of that one's earlier structure where the larger cell chose another.", "As the Fermi level rises through the gap, the defect's charge seems to go from +5 to +4, then +3, then +2, then 0, then −1, then −2. (+5/+4) lies 0.03 eV above the valence-band top and 1.55 eV below the conduction-band bottom. (+4/+3) lies 0.29 eV above the valence-band top and 1.29 eV below the conduction-band bottom. (+3/+2) lies 0.86 eV above the valence-band top and 0.71 eV below the conduction-band bottom. (+2/0) lies 0.91 eV above the valence-band top and 0.66 eV below the conduction-band bottom. It takes more than one electron at once, but there the charge +1 lies 0.03 eV higher, so near that a negative U isn't shown. (0/−1) lies 0.94 eV above the valence-band top and 0.63 eV below the conduction-band bottom. (−1/−2) isn't settled, and came out 1.53 eV above the valence-band top and 0.04 eV below the conduction-band bottom.", "Counting from the valence-band top, the study from r²SCAN+rVV10's energies, in HSE06's gap of 1.6 eV, has (+5/+4) at 0.06 eV; (+4/+3) at 0.31 eV; (+3/+2) at 0.76 eV; (+2/+1) at 0.78 eV; (+1/0) at 0.92 eV; (0/−1) at 0.93 eV; (−1/−2) at 1.48 eV. That puts (+5/+4) 1.55 eV, (+4/+3) 1.31 eV, (+3/+2) 0.86 eV, (+2/+1) 0.84 eV, (+1/0) 0.70 eV, (0/−1) 0.69 eV and (−1/−2) 0.14 eV below HSE06's conduction-band bottom. Not all of that study's levels are settled.", "At a charge of +3, with two unpaired electrons and 57% of the atoms' spin on one Ta, it has 3 S at 2.47 to 2.60 Å, 3 Ge at 2.66 to 2.70 Å and 1 Se at 2.71 Å, and 2 Ge atoms have moved 1.0 to 1.1 Å away from it. At a charge of +4, with one unpaired electron and 61% of the atoms' spin on one Ta, it has 3 S at 2.38 to 2.50 Å, 1 Se at 2.68 Å and 3 Ge at 2.70 to 2.81 Å, and 3 Ge atoms have moved 1.0 to 1.1 Å off their sites. At a charge of +2, with one unpaired electron and 56% of the atoms' spin on one Ta, it has 3 S at 2.44 to 2.60 Å, 3 Ge at 2.55 to 2.66 Å and 1 Se at 2.71 Å, and 4 Ge atoms have moved 0.8 to 1.0 Å off their sites. At a charge of +5, it has 3 S at 2.36 to 2.48 Å, 1 Se at 2.65 Å and 3 Ge at 2.75 to 2.85 Å, and 3 Ge atoms have moved 1.0 to 1.1 Å off their sites. At a charge of 0, with one unpaired electron and 57% of the atoms' spin on one Ta, it has 3 S at 2.46 to 2.59 Å, 3 Ge at 2.65 to 2.76 Å and 1 Se at 2.72 Å, and 2 Ge atoms have moved 1.1 to 1.3 Å away from it.", "At a charge of +1 it can rearrange, but the best such structure that was found misses being stable by 0.03 eV where it comes nearest: it has 3 S at 2.23 to 2.42 Å, and 2 Ge atoms have moved 1.0 to 1.1 Å off their sites.", "The defect's own relaxation in DD-RSH-CAM gained 0.02 eV at +5, 0.02 eV at +4, 0.02 eV at +3, 0.02 eV at +2, 0.02 eV at +1, 0.02 eV at 0, 0.02 eV at −1 and 0.03 eV at −2.", "At a charge of +2 the defect can capture a hole from the valence-band top, which frees 0.86 eV. The atoms then move, by 2.6 amu^½ Å in mass-weighted distance, and give 0.26 eV to phonons, so the emission peaks at 0.60 eV. Of that relaxation, 0.11 eV is the correction for the cell's size, mostly for the ions' polarisation beyond it. The motion and its forces are only those within the cell. By the forces that set off that motion, the phonons' mean energy is 26 meV, and so the Huang–Rhys factor is 10. That makes the band 0.19 eV wide at half its height in the cold, and 0.28 eV at 300 K. The two states' parabolas cross 0.34 eV up, which is the classical barrier to capture without light. Any error in DD-RSH-CAM's gap passes into these energies. Stiff modes rule the phonons' mean energy, so the Huang–Rhys factor is a lower bound. This isn't the light of a transition within Ta's own d or f shells, which wasn't calculated. This hybrid's light, as it's calculated here, wasn't checked against measurement.", "Where Ta has a partly filled d or f shell, its levels are less sure, since its starting structures and spins come from semilocal functionals, and a hybrid too can misplace such a shell. At a charge of −2 the search's last stage found a form 0.5 eV lower in PBEsol. It isn't counted, since it moved atoms too far out for this cell, may have distorted the crystal as a whole, or didn't settle in r²SCAN+rVV10, so such a state isn't ruled out, and the energy and levels at that charge may be off by as much. That near the valence-band top, and at so high a charge, (+5/+4) and (+4/+3) may not lie in the gap at all, given the error of the correction for the cell's size. That near the conduction-band bottom, and at so high a charge, (−1/−2) may not lie in the gap at all, given the error of the correction for the cell's size. At a charge of +5 the correction for the cell's size is 1.8 eV. It takes the charge as a point, and hasn't been tested here at so high a charge, so what rests on that state is less sure than usual. The search stops at a charge of −2, though the defect may have room for more electrons. So a level may be missing where the Fermi level is high. Runs beyond it were made, but some didn't settle or moved atoms too far out for this cell."]}, "run_times": ["HSE06 single point, with a search for lower states, in our DFT code, 2 runs (64 to 65 atoms): 176 to 754 s each on 8 vCPUs (AMD EPYC, Intel Xeon).", "HSE06 relaxation, with a search for lower states, in our DFT code, 14 runs (64 to 65 atoms): 109 to 1,541 s each on 8 vCPUs (AMD EPYC, Intel Xeon).", "HSE06 band edges of the host in our DFT code, 2 runs (16 atoms): 18 to 26 s each on 16 vCPUs (AMD EPYC).", "HSE06 relaxation of the host's own cell in our DFT code (16 atoms): 64 s on 8 vCPUs (Intel Xeon).", "DD-RSH-CAM single point, with a search for lower states, in our DFT code, 2 runs (64 to 65 atoms): 337 to 589 s each on 8 vCPUs (AMD EPYC, Intel Xeon).", "DD-RSH-CAM relaxation, with a search for lower states, in our DFT code, 13 runs (64 to 65 atoms): 144 to 1,780 s each on 8 vCPUs (AMD EPYC, Intel Xeon).", "DD-RSH-CAM band edges of the host in our DFT code, 2 runs (16 atoms): 22 to 32 s each on 16 vCPUs (AMD EPYC).", "DD-RSH-CAM relaxation of the host's own cell in our DFT code (16 atoms): 215 s on 8 vCPUs (Intel Xeon).", "HSE06 single point of a reference in our DFT code (1 atoms): 13 s on 8 vCPUs (AMD EPYC).", "r²SCAN+rVV10 single point, with a search for lower states, in our DFT code, 9 runs (64 to 65 atoms): 82 to 589 s each on 8 vCPUs (AMD EPYC, Intel Xeon).", "r²SCAN+rVV10 single point of a reference in our DFT code (1 atoms): 7 s on 8 vCPUs (Intel Xeon).", "G₀W₀ of the host in our DFT code (16 atoms): 107 s on 16 vCPUs (Intel Xeon).", "G₀W₀ of a doped supercell in our DFT code, 2 runs (65 atoms): 78 to 104 s each on 16 vCPUs (AMD EPYC, Intel Xeon)."]}